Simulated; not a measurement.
{"formula": "Sc4SbN3", "space_group": "P6_3/mmc", "property": "plasma frequency and Fermi velocity", "method": {"name": "r²SCAN", "program": "The DFT code and BoltzTraP2 26.3.1", "known_error": "In our tests on 28 metals, its plasma frequencies missed the measured ones by 13% in the median and were mostly too high, most of all in the magnets Fe and FeSn, at 1.7 and 2.6 times the measured."}, "notes": ["BoltzTraP2 interpolated the bands from 616 irreducible k-points. The sums over the Fermi surface are at 300 K, without spin–orbit coupling. The plasma frequency is Drude's, unscreened. All electrons are taken to have one mean free path λ, which isn't calculated. Correlations that make electrons heavier are left out."], "values": {"plasma_frequency_eV": 4.46, "rms_fermi_velocity_1e5_m_per_s": 5.59, "resistivity_times_mean_free_path_1e-16_ohm_m2": 15.6, "lowest_plasma_frequency_eV": 2.92, "highest_plasma_frequency_eV": 5.06, "resistivity_times_mean_free_path_along_best_axis_1e-16_ohm_m2": 12.7, "resistivity_times_mean_free_path_along_worst_axis_1e-16_ohm_m2": 28.4}, "structure": {"cell": {"a": 3.267, "c": 24.265}, "sites": [["Sc", "4e", 0, 0, 0.1533], ["Sc", "4f", "1/3", "2/3", 0.0511], ["Sb", "2c", "1/3", "2/3", 0.25], ["N", "2a", 0, 0, 0], ["N", "4f", "1/3", "2/3", 0.6085]], "relaxed_in": "r²SCAN", "starting_structure": "a calculated one from the Open Quantum Materials Database"}, "ground_state": {"method": "r²SCAN", "program": "dft", "energy_above_hull_meV_per_atom": 121, "magnetic_order": "none"}, "notes_on_the_results": {"notes": ["The plasma frequency is 5.06 eV in the ab plane and 2.92 along c, with a root mean square of 4.46. On their own k-mesh, these sums have 0.34 states per eV and atom at the Fermi level.", "The resistivity times λ is 12.7 × 10⁻¹⁶ Ω m² in the ab plane and 28.4 along c, with a harmonic mean of 15.6."]}, "run_times": {"this_property": ["r²SCAN single point with band energies, 7 runs (16 atoms, 288 k-points): from 10 s (bands at 48 k-points) to 28 s (bands at 320 k-points) on 16 vCPUs (AMD EPYC), summing to 2.3 min.", "BoltzTraP2, band interpolation and Boltzmann transport, 4 runs (16 atoms, 7 bands): from 7 s (48 irreducible k-points) to 11 s (616 irreducible k-points) on 4 vCPUs (AMD EPYC), summing to 32 s.", "Together these used 38 vCPU-minutes."]}}